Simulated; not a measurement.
{"property": "core-level binding energies and their shifts (XPS)", "molecule": "TaF5", "molecule_name": "tantalum pentafluoride", "structure_from": "One conformer of a single free molecule, which r²SCAN+rVV10 in our DFT code relaxed from the learned potential OrbMol's. Some such vapours are largely dimers, and some of these compounds may never have been made.", "series": ["Core levels of compounds of Ta, as free molecules, changing the ligands", "Core levels of the compounds MF5, as free molecules, changing the central atom M"], "definition": "A binding energy is the energy that takes one electron out of that atom's core shell, with the other electrons relaxed and the nuclei held, as in the main line of an X-ray photoelectron spectrum (XPS). It counts from the vacuum level. A shift is this line less the other, so that a positive one is a higher binding energy. Its initial-state part is the change in the depth of the shell's Kohn–Sham level without a hole, and its final-state part is the rest, which is negative where the hole is better screened. Satellites, multiplets and vibrations are left out.", "method": "Plane-wave PAW DFT in VASP 6.6.1, in r²SCAN, HSE06, RPBE and PBEsol, all on that one structure, with a cutoff of 450 eV, real-space projectors, Gaussian smearing of 0.05 eV and a cube 14 Å wide, with the Coulomb kernel cut off. The PAW files are Ta_pv and F. Each energy is the difference of two self-consistent total energies, with and without the hole (ΔSCF). The hole is spherical and has no spin, and the rest of the core is frozen. The runs have no spin. The electron leaves the molecule. With a hole the bands' fillings are held, with few or no empty bands, so VASP's warnings of too few bands and of their order are expected. The energy is minimised until a step gains under 3 meV, or for at most 40 steps (twice, if those still gain over 30), in PBEsol from the ground state's orbitals, and then in each other functional from the last one's. That aims at the state which grows out of the ground state, though where the hole pulls an empty level down, electrons can drift into it. Charges are Bader's, from critic2, and count the hole's own. They're only a rough guide to a shift, since a hole makes its atom's basin swell, and the border between two atoms of one element moves easily.", "scale": "The calculation gives only differences, so each functional is made to match one measured line of each element, which no shift depends on: Ta 4f7/2 at 21.6 eV from the Fermi level in tantalum (as given by the X-Ray Data Booklet), with HSE06 made to match r²SCAN on TaCl5 gas instead; F 1s at 694.31 eV in HF gas (as given by Beach, 1985). ", "known_errors": "Our lab check was on free molecules. r²SCAN missed 90 measured shifts between two gases or two atoms of one by 0.14 eV on average, or 7% of their mean size (HSE06 by 0.16 eV, RPBE by 0.21 eV and PBEsol by 0.17 eV), and by 0.8 at most, and had the right sign in 86 of the 86 of 0.2 eV or more. That met our own marks. It didn't cover all of this molecule's elements. A transition metal's own line in a compound is less sure: r²SCAN missed 6 measured shifts of Ti, Cr, Fe and Co between gases by 0.45 eV on average, or 18% (HSE06 by 0.30 eV). The scale of Ta is set in a metallic crystal, and carries over to other materials less well. On such scales r²SCAN's binding energies of gases were off from measurements by -0.1 to +0.1 eV for Sn, -1.2 to -0.3 eV for Ti, -1.1 to -0.3 eV for Cr, +0.3 to +0.4 eV for Fe and +0.2 to +0.9 eV for Co (at most 0.3%), and no other element was tested. A distance between such a line and another element's has that error too, and shifts between like compounds should be surer. On the molecules by which we chose the PAW files, r²SCAN's shifts differed on average from those of all-electron PySCF, whose whole core relaxes, by 0.19 eV for Ta (6%; 3 molecules; 0.07 eV in the final-state part alone) and 0.03 eV for F (3%; 8 molecules; 0.01 eV in the final-state part alone). A line also depends on its structure: bonds 0.02 Å shorter moved one molecule's Hf 4f by 0.22 eV.", "second_code": "PySCF repeated the shifts on the same structures, also with a spherical hole that has no spin, but always in the line's own shell, and with the whole core relaxed. Its r²SCAN has all electrons, scalar relativity (X2C), and Dyall's triple-zeta basis, with its core functions on the hole's atom. That missed 84 of our check's measured shifts by 0.14 eV on average, or 7%, where VASP's r²SCAN missed them by 0.13.", "lines": [{"line": "Ta 4f7/2", "atom": "Ta1", "which_is": "Ta bonded to 5 F", "atoms_like_it_with_itself": 1, "bond_lengths_ang": {"F": [1.84, 1.84, 1.84, 1.88, 1.88]}, "binding_energy_eV": {"r²SCAN": 35.98, "HSE06": 36.14, "RPBE": 35.33, "PBEsol": 35.33}, "shifts": [{"from": "free TaCl5's Ta bonded to 5 Cl", "eV": {"r²SCAN": 2.13, "HSE06": 2.29, "RPBE": 2.03, "PBEsol": 2.08}, "initial-state_part_in_r²SCAN_eV": 0.57, "final-state_part_in_r²SCAN_eV": 1.56}], "that_shift_in_PySCF": {"eV": {"r²SCAN": 1.85}}, "in_r²SCAN": {"bader_charge_without_and_with_the_hole_e": [3.1, 3.12]}}, {"line": "F 1s", "atom": "F2", "which_is": "F bonded to Ta", "atoms_like_it_with_itself": 2, "bond_lengths_ang": {"Ta": [1.88]}, "binding_energy_eV": {"r²SCAN": 692.56, "HSE06": 692.57, "RPBE": 692.34, "PBEsol": 692.55}, "shifts": [{"from": "free HF's F bonded to H", "eV": {"r²SCAN": -1.75, "HSE06": -1.74, "RPBE": -1.97, "PBEsol": -1.76}, "initial-state_part_in_r²SCAN_eV": 0.44, "final-state_part_in_r²SCAN_eV": -2.19}], "that_shift_in_PySCF": {"eV": {"r²SCAN": -1.71}}, "in_r²SCAN": {"bader_charge_without_and_with_the_hole_e": [-0.64, 0.07]}}, {"line": "F 1s", "atom": "F3", "which_is": "F bonded to Ta", "atoms_like_it_with_itself": 3, "bond_lengths_ang": {"Ta": [1.84]}, "binding_energy_eV": {"r²SCAN": 693.46, "HSE06": 693.48, "RPBE": 693.23, "PBEsol": 693.43}, "shifts": [{"from": "free HF's F bonded to H", "eV": {"r²SCAN": -0.85, "HSE06": -0.83, "RPBE": -1.08, "PBEsol": -0.88}, "initial-state_part_in_r²SCAN_eV": 1.32, "final-state_part_in_r²SCAN_eV": -2.17}], "that_shift_in_PySCF": {"eV": {"r²SCAN": -0.82}}, "in_r²SCAN": {"bader_charge_without_and_with_the_hole_e": [-0.61, 0.09]}}], "agreement_of_the_functionals": {"shifts_whose_sign_they_agree_on": 3, "shifts_whose_sign_they_disagree_on": 0, "their_mean_span": "0.25 eV, or 16% of the shifts' mean size"}, "structure": {"about": "In Å. The atoms with lines are numbered.", "atoms": ["Ta1 0.00 0.00 0.00", "F2 -1.38 1.05 0.71", "F3 -1.23 -0.96 -0.97", "F 1.38 -1.05 -0.71", "F 0.77 1.51 -0.73", "F 0.46 -0.54 1.70"]}, "run_times": ["a molecule's ground state and core hole in PySCF, in r²SCAN, 3 runs (6 atoms): 90 to 121 s each on 16 vCPUs (AMD EPYC, Intel Xeon)."]}